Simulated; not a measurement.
{"material": "amorphous Si₀.₉Mg₀.₁O₁.₉ on Si", "family": "amorphous insulators on silicon, germanium and other cubic channels", "design": {"channel": "Si", "host": "Si", "guest": "Mg", "share": 0.1, "nitrogen": 0}, "what": "band alignment of amorphous Si₀.₉Mg₀.₁O₁.₉ and Si(001), as the mean of 10 stacks", "method": "A stack is periodic, with two abrupt interfaces on Si(001), and has no native oxide, interlayer, hydrogen or fixed charge. The insulator has just enough extra anions to take the electrons of the faces' cut bonds. The insulator was melted and quenched between the faces by the learned potential PET-MAD, with every mass set to 25 u, under restraints that keep the channel whole, its back bonds free of anions, the anions apart and the film unpolarised. Then r²SCAN relaxed it for up to about eight steps at one k-point, with the channel's inner planes held, and lined up the two sides by the potentials at their atoms. The insulator's edges are medians over 6 cells of the glass alone, which PET-MAD quenched and r²SCAN relaxed. They are from PBE0 with 1/ε∞ of exact exchange, in one snapshot of PET-MAD's zero-point and 300 K vibrations. The channel's edges are HSE06's at r²SCAN's lattice, with the valence edge raised as spin–orbit coupling raises r²SCAN's. The code is our DFT code, but for the channel's lattice and spin–orbit shift and the glass's ε∞, which are VASP's. The optical permittivity is from r²SCAN in VASP.", "check_against_measurements": {"summary": "This method failed its check, against internal photoemission from one group on 12 channels and photoemission from seven groups on silicon. Between channels, a change in the insulator's conduction edge over the channel's valence edge was 0.68 eV off (root mean square), where 0.5 was allowed and predicting no change gives 0.70. A change of insulator was 0.69 eV off for electrons, against 0.64, and 0.87 for holes, against 0.92. Without silica, both were about twice as far off as predicting no change. Against internal photoemission, the conduction edges of insulators other than silica lay 0.5 eV too low on silicon, on average, and 0.5 eV too high on germanium. Barriers for holes were 0.7 eV too high on average, and Al₂O₃'s and HfO₂'s on silicon 0.9 to 2.3 eV too high. Nine of the alloy channels weren't compared, SiGe among them. The channel's gap, which the barrier for electrons subtracts, is unchecked, as are the density, the permittivity and the bonds.", "properties": {}}, "caveats": ["The potential feels no long-range field, and it sets where the ions near the interface end up, and so the interface's dipole. Melting eight pairs again in r²SCAN moved their mean barriers by up to 0.7 eV, and the standard errors leave that out.", "A stack has a gap if r²SCAN gives it over 0.3 eV at its one k-point. The others are averaged in, and the mean is unsound if they are the majority.", "By our own rule, a cell is partly crystallised if its cations' strongest Bragg peak is over half a perfect crystal's. Glassy ones have 0.15 to 0.4 of it, and some lie between.", "The hybrid's gaps of these glasses can miss those of real films by about 2 eV either way. Silica's is 9.9 eV against a measured 8.9 (Afanas'ev and Stesmans, 2000)."], "against_photoemission": "This very pair wasn't compared. In the check's SiO₂ on Si, the insulator's conduction edge over the channel's valence edge is 0.11 eV below the median of 3 series of measurements (whose values span 0.2 eV), and the barrier for holes is 1.13 eV above the median of 5 series of measurements (whose values span 0.5 eV). This design may miss by another amount.", "percent_of_stacks_with_a_gap": 90.0, "channel_gap_ev": 1.117, "values": {"electron_barrier_ev": 2.209, "hole_barrier_ev": 5.541, "insulator_gap_ev": 8.867, "density_g_cm3": 2.335, "optical_permittivity": 2.215}, "standard_errors_of_sampling": {"electron_barrier_ev": 0.238, "hole_barrier_ev": 0.278, "insulator_gap_ev": 0.204, "density_g_cm3": 0.037, "optical_permittivity": 0.021}, "standard_deviation_between_stacks_ev": 0.725, "with_the_glass_edges_from": {"r2scan": {"electron_barrier_ev": 1.093, "hole_barrier_ev": 2.966}, "hse06": {"electron_barrier_ev": 1.326, "hole_barrier_ev": 3.827}, "dielectric_dependent_pbe0_at_rest": {"electron_barrier_ev": 2.36, "hole_barrier_ev": 5.615}}, "partly_crystallised_but_counted_with_the_rest": {"stacks": "0 of 10", "cells_of_the_glass": "0 of 6"}, "definitions": "The barrier for holes is the channel's valence edge less the insulator's, and that for electrons is the insulator's conduction edge less the channel's. By our own rule, the glass's valence edge passes over one filled level for every 20 anions, which in oxides usually puts it 0.2 to 0.7 eV under the highest, and with nitrogen can put it further. Its conduction edge passes over up to as many empty levels that are spread over fewer than ten atoms.", "run_times": ["r²SCAN and HSE06 on the channel's crystal in our DFT code (8 atoms): 26 s on 16 vCPUs (Intel Xeon).", "melt, quench and vibrations of the glass with PET-MAD, 6 runs (116 atoms): 1,085 to 1,237 s each on 4 vCPUs (Intel Xeon).", "r²SCAN relaxation of the glass in our DFT code, 6 runs (116 atoms): 180 to 485 s each on 16 vCPUs (AMD EPYC, Intel Xeon).", "levels of the glass in our DFT code, once with HSE06 and twice with dielectric-dependent PBE0, 6 runs (116 atoms): 208 to 313 s each on 16 vCPUs (AMD EPYC).", "melt and quench of the insulator on the channel with PET-MAD, 10 runs (232 atoms): 788 to 1,539 s each on 16 vCPUs (AMD EPYC).", "r²SCAN relaxation of the stack in our DFT code, 10 runs (232 atoms): 114 to 284 s each on 16 vCPUs (AMD EPYC, Intel Xeon)."]}